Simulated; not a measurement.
{"formula": "LiNbSe3", "space_group": "Cc", "property": "relaxed structure and formation energy", "method": {"name": "r²SCAN", "program": "dft", "known_error": "On compounds other than oxides and halides in our tests, it missed measured formation enthalpies by 0.06 eV per atom and volumes by 1.6% on average. Its competing phases and elements may have used any of our builds. Put on one zero, their energies agreed within 0.13 meV per atom in nine of ten, but about one magnetic run in fifty ended in another state."}, "notes": ["The hull is built from a list of measured and predicted phases of these elements, in the same method. Most of those were relaxed by a learned potential and then loosely by DFT, which in a few left the potential's cell as it was.", "In our tests the cohesive energies of 22 transition metals missed by 0.4 eV per atom on average, and a compound carries its elements' errors in proportion.", "A label such as Se1 counts that element's sites, in the structure's order.", "The formation energy is relative to bcc Li, bcc Nb and trigonal Se.", "Our list of phases has no other structure of this formula, so none was compared."], "caution": "Some of these results are doubtful; see the notes after them.", "values": {"formation_energy_eV_per_atom": -1.001, "energy_above_hull_meV_per_atom": 47, "cohesive_energy_eV_per_atom": 4.12, "band_gap_eV": 0.8, "gap_is_direct": false, "least_direct_gap_eV": 0.83, "density_g_per_cm3": 4.63, "volume_Å3_per_atom": 24.15, "magnetic_order": "none", "dimensions_of_bonding": 3, "is_polar": true, "nearest_neighbours_Å": {"Nb–Se": 2.48, "Li–Se": 2.59}, "neighbours": {"Li": "5 Se at 2.59 to 3.00 Å [distorted LiSe₅ square pyramid]", "Nb": "6 Se at 2.48 to 2.67 Å and 2 Nb at 3.21 Å [NbSe₆ trigonal prism]", "Se1": "2 Nb at 2.51 and 2.65 Å and 2 Li at 2.60 and 3.00 Å", "Se2": "2 Nb at 2.53 and 2.66 Å and 2 Li at 2.59 and 2.78 Å", "Se3": "2 Nb at 2.48 and 2.67 Å and 1 Li at 2.64 Å"}, "shortest_distances_of_other_pairs_Å": {"Li–Nb": 3.6}, "lowest_mixture_of_other_formulas": [{"formula": "LiNb4Se8", "space_group": "P6_3/mmc", "share_of_atoms": 0.495, "formation_energy_eV_per_atom": -1.097, "structure_is_by_analogy": true}, {"formula": "Nb2Se9", "space_group": "P-1", "share_of_atoms": 0.262, "formation_energy_eV_per_atom": -0.6, "structure_is_from": "the Materials Project"}, {"formula": "Li2Se", "space_group": "Fm-3m", "share_of_atoms": 0.243, "formation_energy_eV_per_atom": -1.429, "structure_is_from": "the Materials Project"}], "energy_above_that_mixture_meV_per_atom": 47}, "structure": {"cell": {"a": 7.04, "b": 11.381, "c": 6.418, "beta": 110.06}, "sites": [["Li", "4a", 0, 0.1512, 0], ["Nb", "4a", -0.0196, 0.4977, 0.7028], ["Se", "4a", 0.2846, 0.4841, 0.0843], ["Se", "4a", 0.3117, 0.1497, 0.4088], ["Se", "4a", 0.3438, 0.1578, -0.0803]], "relaxed_in": "r²SCAN", "before_relaxation": {"source": "a calculated one from the Alexandria database", "space_group": "Cc", "cell": {"a": 6.999, "b": 11.658, "c": 6.39, "beta": 107.45}, "sites": [["Li", "4a", 0, 0.154, 0], ["Nb", "4a", 0.0074, 0.4983, 0.7926], ["Se", "4a", 0.3136, 0.4895, 0.1504], ["Se", "4a", 0.3358, 0.1452, 0.4952], ["Se", "4a", 0.3746, 0.1576, 0.0072]]}}, "notes_on_the_results": {"notes": ["DFT reaches this structure both by itself and after a learned potential has taken the relaxation's first steps. No distortion of lower symmetry was looked for, except any that an order of spins or orbitals brings, so the crystal may be unstable against one.", "The crystal's relaxation moved far from the starting structure.", "Through its 5 Se, Li shares edges with 2 Nb, and corners with 4 Li (Li–Se–Li 113 to 114°) and 6 Nb. Through its 6 Se, Nb shares faces with 2 Nb, edges with 2 Li, and corners with 6 Li.", "No moments survive from a start with parallel spins.", "The band gap is indirect, from the zone-boundary point k = (0, 1, 0) to a point near k = (0.75, 0, −0.22). The least direct gap lies at the zone-boundary point k = (0, 1, 0). Here k is in the reciprocal axes of the conventional cell.", "At its size, the gap in r²SCAN is typically 20 to 40% too narrow, by our tests, and can be under half the real one."]}, "run_times": {"relaxation_and_ground_state": ["The learned potential PET-MAD, first guess at the structure, which DFT may not use (10 atoms): 18 s on 4 vCPUs (AMD EPYC).", "r²SCAN single point, 5 runs (10 atoms): from 30 s (36 k-points, spin-polarised) to 53 s (192 k-points) on 4 vCPUs (Intel Xeon), summing to 3.3 min.", "r²SCAN relaxation (10 atoms, 96 k-points, 11 steps): 27 s on 16 vCPUs (Intel Xeon).", "r²SCAN relaxation (10 atoms, 36 k-points, 9 steps): 30 s on 4 vCPUs (Intel Xeon).", "r²SCAN single point with band energies (10 atoms, 96 k-points, bands at 187 k-points): 45 s on 16 vCPUs (Intel Xeon).", "r²SCAN single point with band energies (10 atoms, 96 k-points, bands at 15 k-points): 18 s on 4 vCPUs (Intel Xeon).", "Together these used 37 vCPU-minutes."]}}